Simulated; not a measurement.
{"formula": "CsYbCl3", "space_group": "Pm-3m", "property": "a calculation that gave no result", "of": {"calculation": "band gap's change with temperature"}, "method": {"name": "the non-adiabatic theory of Allen, Heine and Cardona, with r²SCAN's electrons and harmonic phonons from displaced atoms in a supercell", "program": "VASP 6.6.1, and our DFT code for the ground state and the response to a field"}, "notes": ["The remaining notes are on the crystal's structure and ground state.", "r²SCAN binds trivalent Yb too weakly, by about 0.6 eV for each Yb atom beyond its usual error, and divalent YbCl₂ by 0.4, in our tests against measurement.", "r²SCAN puts ytterbium's filled 4f states too high, so the real gap may be much wider than r²SCAN's.", "With spin–orbit coupling a gap in r²SCAN+rVV10 is usually too narrow, so it needn't be nearer the real one than the gap without."], "structure": {"cell": {"a": 5.361}, "sites": [["Cs", "1a", 0, 0, 0], ["Yb", "1b", 0.5, 0.5, 0.5], ["Cl", "3c", 0, 0.5, 0.5]], "relaxed_in": "r²SCAN+rVV10", "starting_structure": "a calculated one from the Materials Project"}, "ground_state": {"method": "r²SCAN+rVV10", "program": "our DFT code", "energy_above_hull_meV_per_atom": 0, "magnetic_order": "none"}, "notes_on_the_results": {"notes": ["In VASP's runs for the vibrations, its electrons didn't reach self-consistency within our tolerance and number of steps."]}, "run_times": {"this_calculation": ["Our DFT code, r²SCAN single point (5 atoms, 128 k-points): 6 s on 4 vCPUs (AMD EPYC).", "Our DFT code, r²SCAN DFPT permittivity and Born charges with their ground state (5 atoms, 128 k-points, 128-point k-mesh for the field's response in a reduced basis, 432-point k-mesh for the sum of the electric susceptibility): 63 s on 4 vCPUs (AMD EPYC).", "The learned potential PET-OMat, relaxation, and quasi-harmonic phonons in supercells (5-atom unit cell): 27 s on 4 vCPUs (Intel Xeon).", "Our DFT code, r²SCAN+rVV10 single point, 4 runs (5 atoms, 256 k-points): 6 to 7 s each on 4 vCPUs (AMD EPYC), summing to 25 s.", "Our DFT code, r²SCAN+rVV10 single point with band energies, 4 runs (5 atoms): from 6 s (54 k-points, bands at 14 k-points) to 7 s (128 k-points, bands at 18 k-points) on 4 vCPUs (AMD EPYC), summing to 26 s."]}}